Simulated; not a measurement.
{"formula": "FeCl4", "space_group": "Cmmm", "property": "plasma frequency and Fermi velocity", "method": {"name": "r²SCAN+U+rVV10 (U = 2.5 eV on Fe)", "program": "The DFT code and BoltzTraP2 26.3.1", "known_error": "In our tests on 28 metals, its plasma frequencies missed the measured ones by 13% in the median and were mostly too high, most of all in the magnets Fe and FeSn, at 1.7 and 2.6 times the measured."}, "notes": ["BoltzTraP2 interpolated the bands from 400 irreducible k-points. The sums over the Fermi surface are at 300 K, without spin–orbit coupling. The plasma frequency is Drude's, unscreened. All electrons are taken to have one mean free path λ, which isn't calculated. Correlations that make electrons heavier are left out.", "These figures depend on the U, and this method can leave a real Mott insulator metallic.", "These are the figures of the magnetic order that is given, and can change much with that order.", "The remaining notes are on the crystal's structure and ground state.", "r²SCAN+U+rVV10 can choose the wrong magnetic order, or give one to a crystal that really has none."], "caution": "The crystal's structure or ground state is in some doubt; see the notes after the results.", "structure": {"cell": {"a": 7.284, "b": 9.061, "c": 3.433}, "sites": [["Fe", "2d", 0, 0, 0.5], ["Cl", "4h", 0.3134, 0, 0.5], ["Cl", "4i", 0, 0.1832, 0]], "relaxed_in": "r²SCAN+U+rVV10 (U = 2.5 eV on Fe)", "starting_structure": "a calculated one from the Materials Project"}, "values": {"plasma_frequency_eV": 1.92, "rms_fermi_velocity_1e5_m_per_s": 2.82, "resistivity_times_mean_free_path_1e-16_ohm_m2": 46.7, "lowest_plasma_frequency_eV": 0.41, "highest_plasma_frequency_eV": 2.88, "resistivity_times_mean_free_path_along_best_axis_1e-16_ohm_m2": 27.9, "resistivity_times_mean_free_path_along_worst_axis_1e-16_ohm_m2": 369}, "ground_state": {"method": "r²SCAN+U+rVV10", "program": "dft", "energy_above_hull_meV_per_atom": 178, "magnetic_order": "antiferromagnetic", "kind_of_order_is_decided_in_this_method": false}, "notes_on_the_results": {"notes": ["The plasma frequency is 2.88 eV along a, 1.60 along c and 0.41 along b, with a root mean square of 1.92. On their own k-mesh, these sums have 0.40 states per eV and atom at the Fermi level.", "The resistivity times λ is 27.9 × 10⁻¹⁶ Ω m² along a, 38.9 along c and 369 along b, with a harmonic mean of 46.7.", "The remaining notes are on the crystal's structure and ground state.", "The magnetic order is undecided, since the lowest states are too close to rank with confidence.", "The crystal comes out as a metal with its U, which suits insulators: a U favours moments, and an order of charges or orbitals that would open a gap can be missed."]}, "run_times": {"this_property": ["r²SCAN+U+rVV10 single point with band energies, 5 runs (10 atoms, 384 k-points, spin-polarised): from 16 s (bands at 180 k-points) to 32 s (bands at 400 k-points) on 16 vCPUs, summing to 2.3 min.", "BoltzTraP2, band interpolation and Boltzmann transport, 3 runs (10 atoms, 14 bands): from 3 s (69 irreducible k-points) to 4 s (400 irreducible k-points) on 4 vCPUs (Intel Xeon), summing to 11 s.", "Together these used 37 vCPU-minutes."]}}